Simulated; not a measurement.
{"formula": "CsBe2SbBr8", "space_group": "R-3", "property": "refractive index and optical absorption", "method": {"name": "r²SCAN+rVV10 by independent particles, moved to HSE06's gap, without excitons, local fields, phonons or spin–orbit coupling", "program": "dft", "known_error": "In our tests on 54 crystals with direct gaps over 1.2 eV, it missed the refractive index measured below the gap by 3% on average, while Abbe numbers were about a quarter too high, and absorption near the edge was often only half the measured."}, "notes": ["If p, d or f levels of Sb form a band edge, spin–orbit coupling mixes them, which can brighten a weak or forbidden transition, though not one that parity forbids.", "The onsets share the error of HSE06's gap. In our tests on 31 oxides and halides of Zn, Cd, Ga, In, Ge, Sn or Sb, HSE06's gap was nearly always narrower than the measured one, by 0.55 eV on average.", "Coordinates of k are in the reciprocal axes of the conventional cell.", "The remaining notes are on the crystal's structure and ground state.", "The gap of a halide in r²SCAN+rVV10 is typically 25 to 35% too narrow, by our tests.", "With spin–orbit coupling a gap in r²SCAN+rVV10 is usually too narrow, so it needn't be nearer the real one than the gap without."], "caution": "Some of these results are doubtful; see the notes after them.", "structure": {"cell": {"a": 6.545, "c": 28.805}, "sites": [["Cs", "3a", 0, 0, 0], ["Be", "6c", 0, 0, 0.2502], ["Sb", "3b", 0, 0, 0.5], ["Br", "6c", 0, 0, 0.3229], ["Br", "18f", 0.0131, 0.3269, 0.776]], "relaxed_in": "r²SCAN+rVV10", "starting_structure": "a calculated one from the Alexandria database"}, "values": {"refractive_index_at_long_wavelengths": 2.08, "electronic_permittivity": 4.34, "refractive_index_at_589_nm": 2.2, "refractive_index_at_589_nm_by_polarisation": {"across c": 2.19, "along c": 2.22}, "birefringence_at_long_wavelengths": 0.021, "birefringence_at_589_nm": 0.03, "abbe_number": 11, "onset_of_direct_absorption_at_1_per_μm_eV": 3.61, "onset_above_band_gap_eV": 0.1, "onset_of_direct_absorption_at_10_per_μm_eV": 3.62, "direct_absorption_at_589_nm_per_μm": 0, "efficiency_of_an_ideal_solar_cell_0.5_μm_thick_by_direct_absorption_percent": 0.8}, "ground_state": {"method": "r²SCAN+rVV10", "program": "dft", "energy_above_hull_meV_per_atom": 40, "magnetic_order": "none"}, "notes_on_the_results": {"notes": ["Every transition is moved up by 0.57 eV, which makes the least direct gap 3.61 eV, as in HSE06. The band gap in HSE06 is 3.51 eV, and without phonons nothing is absorbed between the two.", "The transition across r²SCAN+rVV10's least direct gap, at the zone-boundary point k = (0, 0.5, 1), is weak: its Kane energy 2|p|²/m is 0.77 eV, as a mean over polarisations (0.53 across c and 1.3 along c). The first transition at that point whose mean Kane energy is 1 eV or more lies 0.76 eV higher. But absorption is strong just above that gap, so the transition across the least direct gap doesn't describe the edge.", "Up to 11 eV, the mean ε₂, smoothed by 0.1 eV, has peaks of 7.4 at 3.9 eV, 4.8 at 5.2 eV and 5.3 at 9.6 eV.", "Spin–orbit coupling, which is left out, narrows the least direct gap by 0.34 eV, and may move the onsets by as much.", "The remaining notes are on the crystal's structure and ground state.", "The crystal's relaxation moved far from the starting structure."]}, "run_times": {"this_property": ["HSE06 single point with band energies (12 atoms, 32 k-points, bands at 1 k-point): 18 s on 16 vCPUs (Intel Xeon).", "r²SCAN+rVV10 single point with independent-particle optics (12 atoms, 49 k-points, 105 bands, k·p interpolation between the k-points): 58 s on 4 vCPUs (Intel Xeon).", "r²SCAN+rVV10 single point with independent-particle optics (12 atoms, 49 k-points, 1 k-point for the optics, 27 empty bands): 52 s on 4 vCPUs (Intel Xeon).", "Together these used 12 vCPU-minutes."]}}